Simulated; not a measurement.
{"formula": "Ca2MgZn3Si4", "space_group": "P-4m2", "property": "relaxed structure and formation energy", "method": {"name": "r²SCAN", "program": "dft", "known_error": "On alloys and other crystals with few anions or none in our tests, it missed measured formation enthalpies by 0.05 eV per atom and volumes by 1.5% on average. Its competing phases and elements may have used any of our builds. Put on one zero, their energies agreed within 0.13 meV per atom in nine of ten, but about one magnetic run in fifty ended in another state."}, "notes": ["A learned potential took the relaxation's first steps, and DFT finished it. No distortion of lower symmetry was looked for, except any that an order of spins or orbitals brings, so the crystal may be unstable against one.", "The hull is built from a list of measured and predicted phases of these elements, in the same method. Most of those were relaxed by a learned potential and then loosely by DFT, which in a few left the potential's cell as it was.", "The states at the Fermi level are averaged over about 0.1 eV.", "A label such as Zn1 counts that element's sites, in the structure's order.", "Our list of phases has no other structure of this formula, so none was compared."], "structure": {"cell": {"a": 4.188, "c": 10.66}, "sites": [["Ca", "2g", 0, 0.5, 0.2575], ["Mg", "1a", 0, 0, 0], ["Zn", "1b", 0.5, 0.5, 0], ["Zn", "2g", 0, 0.5, 0.6319], ["Si", "1c", 0.5, 0.5, 0.5], ["Si", "1d", 0, 0, 0.5], ["Si", "2g", 0, 0.5, 0.8552]], "relaxed_in": "r²SCAN", "before_relaxation": {"source": "a calculated one from the Alexandria database", "space_group": "P-4m2", "cell": {"a": 4.219, "c": 10.742}, "sites": [["Ca", "2g", 0, 0.5, 0.2599], ["Mg", "1a", 0, 0, 0], ["Zn", "1b", 0.5, 0.5, 0], ["Zn", "2g", 0, 0.5, 0.6313], ["Si", "1c", 0.5, 0.5, 0.5], ["Si", "1d", 0, 0, 0.5], ["Si", "2g", 0, 0.5, 0.8551]]}}, "values": {"formation_energy_eV_per_atom": -0.3, "energy_above_hull_meV_per_atom": 64, "cohesive_energy_eV_per_atom": 3.2, "band_gap_eV": 0.0, "states_at_fermi_level_per_eV_per_atom": 0.19, "unenhanced_sommerfeld_coefficient_mJ_per_K2_per_mol_of_atoms": 0.45, "density_g_per_cm3": 3.67, "volume_Å3_per_atom": 18.7, "magnetic_order": "none", "dimensions_of_bonding": 3, "is_polar": false, "nearest_neighbours_Å": {"Zn–Si": 2.38, "Mg–Si": 2.6, "Ca–Zn": 3.19}, "neighbours": {"Ca": "6 Zn (4 at 3.19 and 2 at 3.45 Å), 8 Si (4 at 3.20 and 4 at 3.33 Å) and 2 Mg at 3.45 Å", "Mg": "4 Si at 2.60 Å, 4 Zn at 2.96 Å and 4 Ca at 3.45 Å", "Zn1": "4 Si at 2.60 Å, 4 Mg at 2.96 Å and 4 Ca at 3.45 Å", "Zn2": "5 Si (1 at 2.38 and 4 at 2.52 Å) and 4 Ca at 3.19 Å", "Si1 and Si2": "4 Zn at 2.52 Å, 4 Si at 2.96 Å and 4 Ca at 3.33 Å [distorted cuboctahedron]", "Si3": "3 Zn (1 at 2.38 and 2 at 2.60 Å), 2 Mg at 2.60 Å and 4 Ca at 3.20 Å"}, "lowest_mixture_of_other_formulas": [{"formula": "Ca2Zn5Si3", "space_group": "P4mm", "share_of_atoms": 0.455, "formation_energy_eV_per_atom": -0.361, "structure_is_by_analogy": true}, {"formula": "Ca3Zn2Si4", "space_group": "P-62m", "share_of_atoms": 0.327, "formation_energy_eV_per_atom": -0.519, "structure_is_from": "our own calculations"}, {"formula": "Mg2Si", "space_group": "Fm-3m", "share_of_atoms": 0.15, "formation_energy_eV_per_atom": -0.204, "structure_is_from": "the Materials Project"}, {"formula": "Si", "share_of_atoms": 0.068}], "energy_above_that_mixture_meV_per_atom": 64}, "notes_on_the_results": {"notes": ["The formation energy is relative to fcc Ca, hcp Mg, hcp Zn and diamond Si.", "No lower state came from starting with parallel spins.", "Its electrons could fill whole bands, but these overlap the next by at least 0.81 eV."]}, "run_times": {"relaxation_and_ground_state": ["The learned potential PET-MAD, first guess at the structure, which DFT may not use (10 atoms): 13 s on 4 vCPUs (Intel Xeon).", "r²SCAN single point, 5 runs (10 atoms): from 12 s (196 k-points, light settings) to 22 s (486 k-points) on 4 vCPUs, summing to 81 s.", "r²SCAN relaxation (10 atoms, 196 k-points, 6 steps): 28 s on 4 vCPUs (AMD EPYC).", "r²SCAN single point with band energies, 2 runs (10 atoms, 256 k-points): 10 s (bands at 126 k-points) and 12 s (bands at 381 k-points) on 16 vCPUs (AMD EPYC).", "r²SCAN single point with band energies (10 atoms, 256 k-points, bands at 27 k-points): 17 s on 4 vCPUs (Intel Xeon).", "Together these used 15 vCPU-minutes."]}}